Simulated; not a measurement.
{"formula": "CaMg2In4", "space_group": "I4/mmm", "property": "plasma frequency and Fermi velocity", "method": {"name": "r²SCAN", "program": "The DFT code and BoltzTraP2 26.3.1", "known_error": "In our tests on 28 metals, its plasma frequencies missed the measured ones by 13% in the median and were mostly too high, most of all in the magnets Fe and FeSn, at 1.7 and 2.6 times the measured."}, "notes": ["BoltzTraP2 interpolated the bands from 780 irreducible k-points. The sums over the Fermi surface are at 300 K, without spin–orbit coupling. The plasma frequency is Drude's, unscreened. All electrons are taken to have one mean free path λ, which isn't calculated. Correlations that make electrons heavier are left out."], "structure": {"cell": {"a": 7.687, "c": 5.903}, "sites": [["Ca", "2a", 0, 0, 0], ["Mg", "4d", 0, 0.5, 0.25], ["In", "8h", 0.3011, 0.3011, 0]], "relaxed_in": "r²SCAN", "starting_structure": "a calculated one from the Alexandria database"}, "values": {"plasma_frequency_eV": 6.18, "rms_fermi_velocity_1e5_m_per_s": 9.27, "resistivity_times_mean_free_path_1e-16_ohm_m2": 12.7, "lowest_plasma_frequency_eV": 6.1, "highest_plasma_frequency_eV": 6.34, "resistivity_times_mean_free_path_along_best_axis_1e-16_ohm_m2": 12.1, "resistivity_times_mean_free_path_along_worst_axis_1e-16_ohm_m2": 13.0}, "ground_state": {"method": "r²SCAN", "program": "dft", "energy_above_hull_meV_per_atom": 65, "magnetic_order": "none"}, "notes_on_the_results": {"notes": ["The plasma frequency is 6.10 eV in the ab plane and 6.34 along c, with a root mean square of 6.18. On their own k-mesh, these sums have 0.42 states per eV and atom at the Fermi level.", "The resistivity times λ is 13.0 × 10⁻¹⁶ Ω m² in the ab plane and 12.1 along c, with a harmonic mean of 12.7."]}, "run_times": {"this_property": ["r²SCAN single point with band energies, 2 runs (7 atoms, 256 k-points): 12 s (bands at 59 k-points) and 24 s (bands at 126 k-points) on 4 vCPUs (AMD EPYC).", "r²SCAN single point with band energies, 5 runs (7 atoms, 256 k-points): from 10 s (bands at 320 k-points) to 15 s (bands at 780 k-points) on 16 vCPUs (AMD EPYC), summing to 55 s.", "BoltzTraP2, band interpolation and Boltzmann transport, 4 runs (7 atoms, 5 bands): from 8 s (59 irreducible k-points) to 12 s (780 irreducible k-points) on 4 vCPUs (AMD EPYC), summing to 39 s.", "Together these used 20 vCPU-minutes."]}}